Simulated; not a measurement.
{"formula": "Pr5C2Br9", "space_group": "P2_1/c", "property": "band gap", "method": {"name": "HSE06, without phonons or spin–orbit coupling", "program": "our DFT code", "known_error": "In our tests on six semiconductors with 4f electrons in the core, HSE06's gap was narrower than the measured one, mostly an edge of absorption, by 0.35 eV on average and by up to 0.6."}, "notes": ["Real 4f levels can lie within the gap, and absorb light below it.", "Coordinates of k are in the reciprocal axes of the conventional cell.", "The remaining notes are on the crystal's structure and ground state.", "Pr is calculated as trivalent, with its 4f electrons held in the core, so their moment and levels are left out. Its PAW file is pslibrary's, regenerated with an added f projector that was set by agreement with VASP."], "values": {"band_gap_eV": 2.14, "gap_type": "direct", "valence_top_at": "zone-boundary point k = (0.5, 0, 0)", "conduction_bottom_at": "zone-boundary point k = (0.5, 0, 0)", "least_direct_gap_eV": 2.14}, "structure": {"cell": {"a": 10.128, "b": 18.921, "c": 12.069, "beta": 124.05}, "sites": [["Pr", "4e", 0.1004, 0.2229, 0.229], ["Pr", "4e", 0.114, 0.0204, 0.2399], ["Pr", "4e", 0.1173, 0.6157, 0.1352], ["Pr", "4e", 0.3223, 0.5817, 0.5201], ["Pr", "4e", 0.3415, 0.7308, 0.9095], ["C", "4e", 0.0613, 0.6154, 0.3135], ["C", "4e", 0.1672, 0.6741, 0.3466], ["Br", "4e", 0.0624, 0.6355, 0.8445], ["Br", "4e", 0.1298, 0.2355, 0.4976], ["Br", "4e", 0.152, 0.0546, 0.0018], ["Br", "4e", 0.1809, 0.0284, 0.5125], ["Br", "4e", 0.3474, 0.7293, 0.1741], ["Br", "4e", 0.3737, 0.5879, 0.7874], ["Br", "4e", 0.377, 0.1246, 0.3509], ["Br", "4e", 0.3915, 0.1747, 0.9002], ["Br", "4e", 0.4066, 0.5331, 0.3335]], "relaxed_in": "r²SCAN+rVV10", "starting_structure": "a measured one from the Crystallography Open Database"}, "ground_state": {"method": "r²SCAN+rVV10", "program": "our DFT code", "energy_above_hull_meV_per_atom": 4, "band_gap_eV": 1.71, "magnetic_order_without_4f_moments": "none"}, "run_times": {"this_property": ["Our DFT code, HSE06 single point with band energies (64 atoms, 3 k-points, bands at 7 k-points): 50 min on 32 vCPUs (Intel Xeon)."]}}